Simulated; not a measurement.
{"formula": "Ba3Fe2Ge4O14", "space_group": "C2", "property": "surface energy and band edges", "of": {"face": "(1 0 0)", "termination": "half a plane of BaFe2, with 2 O at 0.85 Å beneath it as cut"}, "method": {"name": "r²SCAN+U (U = 2.5 eV on Fe) on a slab, with HSE06 for the band edges that are marked so", "program": "dft", "known_error": "Magnets with a gap are untested, and on ten faces of other crystals ionisation energies were on average 0.8 eV too low in r²SCAN and 0.4 eV off in HSE06, and up to 1.7 and 1.1 too low. No slab in those tests had a U."}, "notes": ["The slab was started in the crystal's magnetic order, and no other was tried at the face.", "The band edges are the crystal's own, and leave out the face's states in the gap.", "The moments are sizes, for each element's outermost atoms, however deep those lie. Each is within a sphere whose radius is about 0.4 of its atom's shortest bond, so a change in that bond at the face changes the value by that alone.", "The cut leaves half of one plane on each side, and a face that ends in a whole plane can have very different values.", "The cut breaks 11.2 Fe–O (1.84 to 2.11 Å) and 9.0 Ba–O (2.64 to 3.18 Å) bonds per nm², for the two new faces together.", "With a U, the d or f electrons at a face may have several states, and no other was sought.", "The slab is bare and stoichiometric. A learned potential (PET-OMat) chose its cut and starting positions, from which r²SCAN+U relaxed it, with its middle held. A reconstruction may have been missed.", "The remaining notes are on the crystal's structure and ground state.", "In our tests on oxides, the gap in r²SCAN with a U missed measured ones by 0.5 eV on average, and was about as often too wide as too narrow.", "r²SCAN+U can choose the wrong magnetic order, or give one to a crystal that really has none."], "caution": "Some of these results are doubtful; see the notes after them.", "structure": {"cell": {"a": 14.935, "b": 8.477, "c": 5.266, "beta": 90.91}, "sites": [["Ba", "2a", 0, 0, 0], ["Ba", "4c", 0.2066, 0.6417, 0.9925], ["Fe", "2a", 0, 0.4354, 0], ["Fe", "2b", 0, 0.6655, 0.5], ["Ge", "4c", 0.1238, 0.3109, 0.4878], ["Ge", "4c", 0.168, 0.9341, 0.5091], ["O", "4c", 0.055, 0.259, 0.2347], ["O", "4c", 0.0588, 0.5869, 0.2225], ["O", "4c", 0.0866, 0.8173, 0.6517], ["O", "4c", 0.1047, 0.438, 0.737], ["O", "4c", 0.1547, 0.1263, 0.6435], ["O", "4c", 0.1701, 0.9327, 0.1854], ["O", "4c", 0.2286, 0.3714, 0.345]], "relaxed_in": "r²SCAN+U (U = 2.5 eV on Fe)", "starting_structure": "a calculated one from the Materials Project", "slab": {"atoms": 138, "thickness_A": 22.4, "surface_cell": {"a": 5.27, "b": 16.95, "gamma": 90.0}}}, "values": {"surface_energy_J_per_m2": 1.28, "ionisation_energy_eV": 4.5, "electron_affinity_eV": 1.81, "ionisation_energy_hse06_eV": 5.12, "electron_affinity_hse06_eV": 1.41, "gap_at_face_eV": 1.31, "empty_surface_states_below_conduction_bottom_eV": 1.37, "tensile_surface_stress_averaged_over_directions_N_per_m": -0.8, "outer_atoms_move_out_from_slab_middle_A": {"Fe": {"least": -0.49, "greatest": -0.34}, "Ba": -0.17}, "moment_within_spheres_of_topmost_atoms_μB": {"Fe": 3.45}, "their_moment_within_spheres_in_the_crystal_μB": {"Fe": 3.85}}, "ground_state": {"method": "r²SCAN+U", "program": "dft", "energy_above_hull_meV_per_atom": 4, "magnetic_order": "ferrimagnetic"}, "notes_on_the_results": {"notes": ["Relaxing forms new Fe–O bonds of 1.90 Å in place of severed ones.", "Another cut of this face, which the learned potential puts about as low or lower, wasn't calculated to the end or failed a check."]}, "run_times": {"this_property": ["The learned potential PET-OMat, first guess at the structure, which DFT may not use (23 atoms): 17 s on 4 vCPUs (AMD EPYC).", "The learned potential PET-OMat, screening and relaxations of candidate slabs, 6 runs: from 2.2 min (at most 96 atoms, 1 face) to 10 min (at most 96 atoms, 12 faces) on 16 vCPUs (AMD EPYC), summing to 27 min.", "r²SCAN+U single point, 21 runs (spin-polarised): from 14 s (23 atoms, 36 k-points) to 12 min (69 atoms, 77 k-points, cell with vacuum) on 16 vCPUs (AMD EPYC), summing to 68 min.", "r²SCAN+U single point, 3 runs (spin-polarised, cell with vacuum): from 17 min (115 atoms, 42 k-points) to 29 min (138 atoms, 36 k-points) on 32 vCPUs (AMD EPYC), summing to 65 min.", "r²SCAN+U single point (23 atoms, 32 k-points, spin-polarised): 46 s on 4 vCPUs (AMD EPYC).", "r²SCAN+U relaxation in a fixed cell, 6 runs (spin-polarised, cell with vacuum): from 69 s (46 atoms, 8 k-points, 7 steps) to 5.2 min (138 atoms, 4 k-points, 7 steps) on 16 vCPUs (AMD EPYC), summing to 20 min.", "r²SCAN+U single point with band energies, 3 runs (spin-polarised, cell with vacuum): from 2.2 min (69 atoms, 12 k-points, bands at 22 k-points) to 12 min (138 atoms, 8 k-points, bands at 22 k-points) on 16 vCPUs (AMD EPYC), summing to 22 min.", "r²SCAN+U single point with band energies (23 atoms, 30 k-points, bands at 1 k-point, spin-polarised): 38 s on 4 vCPUs (AMD EPYC).", "HSE06 single point with band energies (23 atoms, 30 k-points, bands at 1 k-point, spin-polarised): 72 s on 16 vCPUs (AMD EPYC).", "HSE06 single point (92 atoms, 3 k-points, spin-polarised, cell with vacuum): 6.9 min on 16 vCPUs (AMD EPYC).", "Together these used 73 vCPU-hours.", "These runs were for 6 cuts of its faces together."]}}